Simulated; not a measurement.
{"material": "amorphous Nb₀.₆Ba₀.₄O₁.₃₈N₀.₃₅ on InGaSb₂", "family": "amorphous insulators on silicon, germanium and other cubic channels", "design": {"channel": "InGaSb2", "host": "Nb", "guest": "Ba", "share": 0.4, "nitrogen": 0.2}, "what": "one cell of amorphous Nb₀.₆Ba₀.₄O₁.₃₈N₀.₃₅", "formula": "Ba14Nb21N11O50", "method": "Quenched from the melt with the learned potential PET-MAD, which also gave the vibrations, and relaxed with its cell in r²SCAN (our DFT code). The gap with vibrations is from one snapshot, so its difference from the gap at rest is noisy. A gap is at Γ. It passes over one filled level for every 20 anions, and up to as many empty ones that are spread over fewer than ten atoms. The optical permittivity is from r²SCAN in VASP.", "check_against_measurements": {"summary": "This method failed its check, against internal photoemission from one group on 12 channels and photoemission from seven groups on silicon. Between channels, a change in the insulator's conduction edge over the channel's valence edge was 0.68 eV off (root mean square), where 0.5 was allowed and predicting no change gives 0.70. A change of insulator was 0.69 eV off for electrons, against 0.64, and 0.87 for holes, against 0.92. Without silica, both were about twice as far off as predicting no change. Against internal photoemission, the conduction edges of insulators other than silica lay 0.5 eV too low on silicon, on average, and 0.5 eV too high on germanium. Barriers for holes were 0.7 eV too high on average, and Al₂O₃'s and HfO₂'s on silicon 0.9 to 2.3 eV too high. Nine of the alloy channels weren't compared, SiGe among them. The channel's gap, which the barrier for electrons subtracts, is unchecked, as are the density, the permittivity and the bonds.", "properties": {}}, "caveats": ["By our own rule, a cell is partly crystallised if its cations' strongest Bragg peak is over half a perfect crystal's. Glassy ones have 0.15 to 0.4 of it, and some lie between.", "The hybrid's gaps of these glasses can miss those of real films by about 2 eV either way. Silica's is 9.9 eV against a measured 8.9 (Afanas'ev and Stesmans, 2000)."], "quench_ps": 13.8, "partly_crystallised": false, "gap_ev": {"r2scan": 3.011, "hse06": 3.903, "dielectric_dependent_pbe0": 4.709, "dielectric_dependent_pbe0_with_vibrations": 4.548}, "cations": {"Ba": {"anions_around": 6.714, "median_bond_angstrom": 2.744}, "Nb": {"anions_around": 5.143, "median_bond_angstrom": 1.966}}, "largest_force_left_ev_angstrom": 0.049, "structure_from_learned_potential": {"lattice_angstrom": [[11.984, 0.0, 0.0], [0.0, 11.984, 0.0], [0.0, 0.0, 11.984]], "sites_fractional": [["Nb", 0.4715, 0.0745, 0.9827], ["Ba", 0.7866, 0.0189, 0.0511], ["O", 0.4079, 0.8638, 0.3518], ["Ba", 0.5744, 0.7739, 0.8897], ["O", 0.7962, 0.8162, 0.1487], ["N", 0.8369, 0.2297, 0.6561], ["O", 0.4138, 0.0443, 0.8096], ["Ba", 0.1979, 0.2198, 0.9734], ["O", 0.5945, 0.6023, 0.7435], ["Nb", 0.4267, 0.7123, 0.3652], ["N", 0.0013, 0.9314, 0.9834], ["O", 0.103, 0.0939, 0.829], ["Ba", 0.6511, 0.9437, 0.4992], ["O", 0.5358, 0.8127, 0.6691], ["O", 0.3272, 0.0344, 0.0216], ["O", 0.7121, 0.5267, 0.2884], ["O", 0.3626, 0.7452, 0.908], ["N", 0.8118, 0.7356, 0.3824], ["O", 0.1765, 0.8012, 0.0527], ["O", 0.1107, 0.0961, 0.1307], ["Ba", 0.9734, 0.7014, 0.579], ["O", 0.941, 0.5417, 0.8026], ["Nb", 0.0463, 0.9418, 0.8281], ["O", 0.0644, 0.7811, 0.3843], ["Nb", 0.901, 0.7803, 0.2523], ["O", 0.7385, 0.2599, 0.0706], ["Nb", 0.6868, 0.6427, 0.3883], ["O", 0.7561, 0.8762, 0.882], ["O", 0.1483, 0.5612, 0.5637], ["Nb", 0.9768, 0.1799, 0.7462], ["Ba", 0.5024, 0.3581, 0.4491], ["Nb", 0.8227, 0.2308, 0.4863], ["Nb", 0.2266, 0.3174, 0.6423], ["Nb", 0.539, 0.6691, 0.6176], ["N", 0.1645, 0.5914, 0.8972], ["O", 0.6929, 0.3299, 0.8366], ["O", 0.5517, 0.4274, 0.0223], ["Nb", 0.0536, 0.4641, 0.8681], ["O", 0.1779, 0.3409, 0.4899], ["O", 0.2015, 0.9622, 0.4782], ["O", 0.5112, 0.4387, 0.2355], ["Nb", 0.2996, 0.5711, 0.5722], ["Ba", 0.3267, 0.9058, 0.6593], ["Nb", 0.0323, 0.4117, 0.4476], ["N", 0.9545, 0.281, 0.4036], ["O", 0.5558, 0.9566, 0.0336], ["N", 0.3634, 0.2567, 0.289], ["Ba", 0.8856, 0.701, 0.9685], ["O", 0.1824, 0.3844, 0.7802], ["O", 0.5715, 0.7487, 0.4641], ["O", 0.0485, 0.4782, 0.3112], ["O", 0.3198, 0.1903, 0.6474], ["O", 0.931, 0.4882, 0.5341], ["Nb", 0.6225, 0.2899, 0.9796], ["Nb", 0.4542, 0.187, 0.7537], ["O", 0.8273, 0.1347, 0.8636], ["N", 0.9414, 0.0128, 0.7183], ["O", 0.021, 0.4526, 0.0178], ["O", 0.4396, 0.5817, 0.4773], ["O", 0.666, 0.5785, 0.5338], ["O", 0.7307, 0.5609, 0.07], ["Ba", 0.7701, 0.4592, 0.6827], ["Nb", 0.816, 0.9081, 0.7391], ["Nb", 0.595, 0.5513, 0.1394], ["Nb", 0.4167, 0.3252, 0.1662], ["O", 0.5604, 0.6717, 0.2709], ["O", 0.7131, 0.333, 0.4679], ["N", 0.5837, 0.1546, 0.875], ["O", 0.377, 0.6577, 0.68], ["O", 0.0795, 0.2289, 0.6423], ["N", 0.4967, 0.2063, 0.0716], ["O", 0.3241, 0.6721, 0.2591], ["O", 0.7011, 0.0257, 0.6968], ["O", 0.9672, 0.668, 0.1748], ["O", 0.7828, 0.8191, 0.6193], ["Nb", 0.2102, 0.7433, 0.9065], ["Ba", 0.1671, 0.561, 0.1525], ["Ba", 0.3903, 0.5055, 0.8746], ["Nb", 0.7176, 0.1732, 0.7647], ["N", 0.345, 0.4286, 0.6191], ["O", 0.9776, 0.9249, 0.2234], ["O", 0.3995, 0.2928, 0.8472], ["O", 0.5086, 0.6461, 0.0578], ["N", 0.1676, 0.8438, 0.7887], ["O", 0.9957, 0.3017, 0.8475], ["Ba", 0.179, 0.1521, 0.3468], ["Ba", 0.8707, 0.4169, 0.1821], ["O", 0.2094, 0.9142, 0.243], ["Ba", 0.3867, 0.8418, 0.1244], ["O", 0.2898, 0.735, 0.4782], ["Nb", 0.0912, 0.946, 0.1164], ["Nb", 0.2039, 0.8438, 0.3848], ["O", 0.7724, 0.099, 0.4313], ["O", 0.5697, 0.2192, 0.6536], ["O", 0.2974, 0.3896, 0.0838], ["O", 0.9426, 0.8086, 0.783]]}, "structure_after_r2scan": {"lattice_angstrom": [[12.183, 0.107, 0.084], [0.107, 11.727, -0.22], [0.084, -0.22, 11.933]], "sites_fractional": [["Nb", 0.4816, 0.088, 0.988], ["Ba", 0.7814, 0.0254, 0.0574], ["O", 0.3899, 0.8655, 0.3543], ["Ba", 0.5595, 0.8012, 0.8762], ["O", 0.7941, 0.8234, 0.1584], ["N", 0.8448, 0.2255, 0.654], ["O", 0.44, 0.0306, 0.8062], ["Ba", 0.1957, 0.2183, 0.9714], ["O", 0.5806, 0.6076, 0.7406], ["Nb", 0.4208, 0.7117, 0.3608], ["N", 0.997, 0.9214, 0.9861], ["O", 0.0951, 0.0833, 0.834], ["Ba", 0.6611, 0.941, 0.5012], ["O", 0.5204, 0.8188, 0.6624], ["O", 0.3368, 0.0509, 0.0161], ["O", 0.7059, 0.5242, 0.2882], ["O", 0.3563, 0.7359, 0.9112], ["N", 0.8028, 0.7421, 0.3875], ["O", 0.1781, 0.8016, 0.0611], ["O", 0.1081, 0.0959, 0.1279], ["Ba", 0.9754, 0.7078, 0.5772], ["O", 0.9386, 0.5378, 0.8094], ["Nb", 0.0393, 0.9282, 0.8287], ["O", 0.0581, 0.782, 0.3782], ["Nb", 0.8965, 0.7833, 0.2593], ["O", 0.7446, 0.2694, 0.0755], ["Nb", 0.6799, 0.6459, 0.3876], ["O", 0.7528, 0.8776, 0.8886], ["O", 0.1463, 0.5537, 0.5551], ["Nb", 0.984, 0.1675, 0.7379], ["Ba", 0.5176, 0.3629, 0.4399], ["Nb", 0.8338, 0.2251, 0.484], ["Nb", 0.2346, 0.3051, 0.6408], ["Nb", 0.5254, 0.6693, 0.6139], ["N", 0.1625, 0.5868, 0.8998], ["O", 0.705, 0.3367, 0.8408], ["O", 0.5488, 0.4376, 0.0152], ["Nb", 0.0517, 0.4587, 0.8689], ["O", 0.1779, 0.3312, 0.4943], ["O", 0.1885, 0.9644, 0.4846], ["O", 0.5057, 0.4548, 0.2312], ["Nb", 0.2958, 0.5646, 0.5659], ["Ba", 0.316, 0.916, 0.6591], ["Nb", 0.0383, 0.4138, 0.4524], ["N", 0.965, 0.2772, 0.4058], ["O", 0.5571, 0.9658, 0.0439], ["N", 0.363, 0.27, 0.2886], ["Ba", 0.8715, 0.6989, 0.973], ["O", 0.1859, 0.3755, 0.7774], ["O", 0.5596, 0.7509, 0.4622], ["O", 0.056, 0.4757, 0.3159], ["O", 0.335, 0.1758, 0.6469], ["O", 0.931, 0.4936, 0.5357], ["Nb", 0.6315, 0.2989, 0.9842], ["Nb", 0.4642, 0.1775, 0.7526], ["O", 0.8355, 0.1305, 0.8616], ["N", 0.9443, 0.999, 0.7083], ["O", 0.0237, 0.4466, 0.0196], ["O", 0.4319, 0.5788, 0.4702], ["O", 0.6512, 0.5753, 0.5291], ["O", 0.7337, 0.5554, 0.0712], ["Ba", 0.7683, 0.4664, 0.679], ["Nb", 0.8119, 0.9063, 0.745], ["Nb", 0.5955, 0.562, 0.1331], ["Nb", 0.4142, 0.3377, 0.1659], ["O", 0.5626, 0.681, 0.2687], ["O", 0.7253, 0.3302, 0.4676], ["N", 0.5971, 0.1574, 0.882], ["O", 0.3657, 0.6589, 0.6745], ["O", 0.0955, 0.2047, 0.6405], ["N", 0.511, 0.2187, 0.0821], ["O", 0.3366, 0.6655, 0.2434], ["O", 0.7047, 0.0246, 0.6993], ["O", 0.957, 0.6628, 0.1782], ["O", 0.7741, 0.8059, 0.6324], ["Nb", 0.2066, 0.7402, 0.9102], ["Ba", 0.163, 0.5653, 0.1528], ["Ba", 0.39, 0.5033, 0.8696], ["Nb", 0.7276, 0.1793, 0.7683], ["N", 0.3456, 0.4223, 0.6152], ["O", 0.9726, 0.9296, 0.229], ["O", 0.4003, 0.2776, 0.8546], ["O", 0.5266, 0.668, 0.0509], ["N", 0.1652, 0.835, 0.7874], ["O", 0.0003, 0.2981, 0.8392], ["Ba", 0.18, 0.152, 0.3418], ["Ba", 0.874, 0.4223, 0.1893], ["O", 0.2016, 0.9216, 0.2477], ["Ba", 0.3849, 0.8531, 0.125], ["O", 0.2788, 0.7291, 0.4688], ["Nb", 0.0828, 0.9434, 0.1193], ["Nb", 0.1958, 0.8456, 0.3851], ["O", 0.7872, 0.0897, 0.4248], ["O", 0.5805, 0.2227, 0.6615], ["O", 0.2964, 0.3939, 0.0787], ["O", 0.9373, 0.7996, 0.7874]]}, "run_times": ["r²SCAN and HSE06 on the channel's crystal in our DFT code (8 atoms): 296 s on 16 vCPUs (Intel Xeon).", "melt, quench and vibrations of the glass with PET-MAD, 6 runs (96 atoms): 869 to 2,609 s each on 4 vCPUs (AMD EPYC, Intel Xeon).", "r²SCAN relaxation of the glass in our DFT code, 6 runs (96 atoms): 337 to 825 s each on 16 vCPUs (AMD EPYC, Intel Xeon).", "levels of the glass in our DFT code, once with HSE06 and twice with dielectric-dependent PBE0, 6 runs (96 atoms): 291 to 549 s each on 16 vCPUs (AMD EPYC).", "melt and quench of the insulator on the channel with PET-MAD, 10 runs (257 atoms): 1,080 to 1,314 s each on 16 vCPUs (AMD EPYC).", "r²SCAN relaxation of the stack in our DFT code, 10 runs (257 atoms): 516 to 877 s each on 16 vCPUs (AMD EPYC, Intel Xeon)."]}